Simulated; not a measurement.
{"formula": "Ag8GeS6", "space_group": "Pna2_1", "property": "relaxed structure and ground state", "method": {"name": "PBE0", "program": "dft", "in_general": "The crystal is relaxed with density functional theory in a plane-wave PAW code, using PBE0, a hybrid functional with a quarter of exact exchange, with spin. DFT starts from a learned potential's guess (PET-MAD or PET-OMat) where that lies near the starting structure, and from the starting structure too where the guess goes far. A few collinear magnetic orders are tried wherever a moment survives, and the relaxation keeps the starting symmetry unless such an order lowers it. All this is at 0 K, for perfectly ordered crystals, without zero-point energy, spin–orbit coupling, a Hubbard U or long-range dispersion forces. Here r²SCAN relaxes each crystal first and searches its magnetic orders. PBE0 then relaxes it again on a coarser k-mesh, and its energy is corrected to the usual mesh by the change that r²SCAN shows between the two. In HSE06, where we tested it, that leaves an error of about 2 meV per atom in an insulator, and up to 20 in a metal. Where both functionals give a crystal no moments and a gap of over 0.15 eV, and r²SCAN shows that the coarser mesh displaces its structure, that is corrected in the same way.", "caveats": ["PBE0 is meant for wide gaps. In our tests, those that it put under 5 eV were 0.5 eV too wide on average, though ZnO's and AgCl's were a little too narrow."]}, "values": {"volume_Å3_per_atom": 20.58, "density_g_per_cm3": 6.07, "formation_energy_eV_per_atom": -0.247, "band_gap_eV": 2.19, "least_direct_gap_eV": 2.19, "magnetic_order": "none"}, "structure": {"cell": {"a": 15.251, "b": 7.571, "c": 10.695}, "sites": [["Ag", "4a", 0.0163, 0.011, 0], ["Ag", "4a", 0.0618, 0.23, 0.2289], ["Ag", "4a", 0.068, 0.5586, 0.9171], ["Ag", "4a", 0.0872, 0.5998, 0.584], ["Ag", "4a", 0.1277, 0.2439, 0.7671], ["Ag", "4a", 0.2277, -0.0017, 0.981], ["Ag", "4a", 0.2278, 0.8807, 0.5836], ["Ag", "4a", 0.2409, 0.6253, 0.803], ["Ge", "4a", 0.124, 0.731, 0.2443], ["S", "4a", 0.0058, 0.7296, 0.1236], ["S", "4a", 0.1128, 0.8032, 0.7601], ["S", "4a", 0.1245, 0.2602, 0.0021], ["S", "4a", 0.1207, 0.4945, 0.367], ["S", "4a", 0.1267, 0.9689, 0.3671], ["S", "4a", 0.2415, 0.7267, 0.1236]], "relaxed_in": "PBE0", "starting_structure": "a measured one from the Crystallography Open Database", "before_relaxation": {"space_group": "Pna2_1", "cell": {"a": 15.149, "b": 7.476, "c": 10.589}, "sites": [["Ag", "4a", 0.0169, 0.0104, 0], ["Ag", "4a", 0.0622, 0.2257, 0.2348], ["Ag", "4a", 0.0677, 0.5617, 0.9165], ["Ag", "4a", 0.0813, 0.5908, 0.5939], ["Ag", "4a", 0.127, 0.2231, 0.7741], ["Ag", "4a", 0.2237, 0, 0.9797], ["Ag", "4a", 0.2273, 0.8842, 0.5822], ["Ag", "4a", 0.2412, 0.6277, 0.8034], ["Ge", "4a", 0.1243, 0.7285, 0.2495], ["S", "4a", 0.0046, 0.73, 0.1295], ["S", "4a", 0.1136, 0.8131, 0.763], ["S", "4a", 0.1224, 0.2668, 0.009], ["S", "4a", 0.1225, 0.49, 0.3725], ["S", "4a", 0.1274, 0.9684, 0.3741], ["S", "4a", 0.2418, 0.7335, 0.1275]]}}, "measured": ["Measured at an unlisted temperature: a = 15.149 Å, b = 7.476 Å and c = 10.589 Å (Eulenberger, Monatshefte für Chemie - Chemical Monthly, 1977; COD 9009692). The relaxed volume is 3.0% larger. In the measured cell, the relaxed fractional coordinates put every atom within 0.16 Å of its measured place."], "notes_on_the_results": {"notes": ["Relaxed Ag₈GeS₆: space group Pna2_1, 60 atoms in the primitive cell, 20.58 Å³ per atom, 6.07 g/cm³", "Neighbours: Ag1 has 4 S (2 at 2.51, 1 at 2.61 and 1 at 3.35 Å) and 2 Ag at 3.04 and 3.23 Å [AgS₄, with angles of 89 to 132°; 1 more S at 3.69 Å]. Ag2 has 4 S at 2.62 to 2.69 Å and 4 Ag (2 at 3.04, 1 at 3.21 and 1 at 3.24 Å) [AgS₄ tetrahedron, angles 97 to 119°]. Ag3 has 4 S at 2.58 to 2.95 Å and 4 Ag at 2.95 to 3.24 Å. Ag4 has 3 S (1 at 2.46, 1 at 2.51 and 1 at 2.90 Å, the nearest two 151° apart) and 4 Ag at 3.02 to 3.20 Å. Ag5 has 4 S (2 at 2.52, 1 at 2.56 and 1 at 3.35 Å) and 4 Ag (1 at 3.01, 1 at 3.32 and 2 at 3.39 Å). Ag6 has 4 S (3 at 2.54 to 2.61 and 1 at 3.29 Å) and 5 Ag at 3.13 to 3.41 Å. Ag7 has 4 S at 2.58 to 2.86 Å and 3 Ag (1 at 3.02, 1 at 3.05 and 1 at 3.17 Å) [AgS₄, with angles of 90 to 138°]. Ag8 has 2 S at 2.42 and 2.44 Å (173° apart) and 3 Ag (1 at 2.95, 1 at 3.05 and 1 at 3.21 Å). Ge has 4 S (1 at 2.21, 2 at 2.22 and 1 at 2.23 Å) [GeS₄ tetrahedron]. S1, S4 and S5 have 1 Ge at 2.22 to 2.23 Å and 4 Ag at 2.44 to 2.95 Å. S2 has 8 Ag (5 at 2.42 to 2.69 and 3 at 3.29 to 3.35 Å). S3 has 6 Ag at 2.51 to 2.62 Å. S6 has 1 Ge at 2.21 Å and 3 Ag (1 at 2.52, 1 at 2.57 and 1 at 2.69 Å). The shortest Ag–Ge distance is 3.68 Å.", "DFT ends in this structure both from the starting structure and from a learned potential's guess. Those two relaxations were in r²SCAN, from whose result PBE0 went on.", "Formation energy: −0.247 eV per atom, from fcc Ag (space group Fm-3m), Ge (space group Fd-3m) and orthorhombic S₈ (space group Fddd).", "Magnetism: no moments.", "r²SCAN had relaxed the crystal to 20.13 Å³ per atom.", "Band gap (PBE0): 2.19 eV, direct, at Γ. On this structure r²SCAN's gap is 0.93 eV, and direct. PBE0 is meant for wide gaps. In our tests, those that it put under 5 eV were 0.5 eV too wide on average, though ZnO's and AgCl's were a little too narrow."]}, "run_times": {"this_calculation": ["The learned potential PET-MAD, first guess at the structure, which DFT may not use (60 atoms): 21 s on 4 vCPUs (AMD EPYC).", "r²SCAN single point, 6 runs (60 atoms): from 53 s (36 k-points) to 88 s (12 k-points, spin-polarised) on 16 vCPUs, summing to 6.8 min.", "r²SCAN single point (60 atoms, 4 k-points): 45 s on 4 vCPUs (AMD EPYC).", "r²SCAN relaxation, 2 runs (60 atoms): 56 s (12 k-points, 6 steps) and 80 s (16 k-points, 7 steps) on 16 vCPUs (AMD EPYC).", "PBE0 single point, 2 runs (60 atoms, 4 k-points): 68 s to 2.1 min each on 32 vCPUs.", "PBE0 single point (60 atoms, 4 k-points): 18 min on 32 vCPUs (Intel Xeon).", "PBE0 relaxation (60 atoms, 4 k-points, 7 steps): 8.2 min on 32 vCPUs (Intel Xeon).", "r²SCAN single point with band energies, 2 runs (60 atoms, 16 k-points): 48 s (bands at 4 k-points) and 2.0 min (bands at 42 k-points) on 16 vCPUs (AMD EPYC).", "Together these used 19 vCPU-hours."]}}